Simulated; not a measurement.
{"formula": "Er2TeSe2", "space_group": "Immm", "property": "refractive index and optical absorption", "method": {"name": "r²SCAN+rVV10 by independent particles, moved to HSE06's gap, without excitons, local fields, phonons or spin–orbit coupling", "program": "our DFT code", "known_error": "We have no test with 4f electrons held in the core, and in our tests on 54 other crystals with direct gaps over 1.2 eV, it missed the refractive index measured below the gap by 3% on average."}, "notes": ["If p, d or f levels of Te form a band edge, spin–orbit coupling mixes them, which can brighten a weak or forbidden transition, though not one that parity forbids, and can shrink the spread between polarisations. The 4f electrons of Er are held in the core, so every transition from or to them is missing, and the real crystal can absorb light below these onsets.", "The onsets share the error of HSE06's gap. In our tests on six semiconductors with 4f electrons in the core, HSE06's gap was narrower than the measured one, mostly an edge of absorption, by 0.35 eV on average and by up to 0.6.", "Coordinates of k are in the reciprocal axes of the conventional cell.", "The remaining notes are on the crystal's structure and ground state.", "Er is calculated as trivalent, with its 4f electrons held in the core, so their moment and levels are left out. Its PAW file is pslibrary's, regenerated with an added f projector that was set by agreement with VASP.", "The gap in r²SCAN+rVV10 is typically 20 to 30% too narrow, by our tests.", "With spin–orbit coupling a gap in r²SCAN+rVV10 is usually too narrow, so it needn't be nearer the real one than the gap without.", "The ground state's values with spin–orbit coupling are our DFT code's without it, plus the changes that VASP finds in r²SCAN, since our DFT code can't add it with our PAW files that hold 4f electrons in the core."], "caution": "Some of these results are doubtful; see the notes after them.", "structure": {"cell": {"a": 4.165, "b": 5.567, "c": 13.125}, "sites": [["Er", "4i", 0, 0, 0.1665], ["Te", "2b", 0, 0.5, 0.5], ["Se", "4j", 0.5, 0, 0.3108]], "relaxed_in": "r²SCAN+rVV10", "starting_structure": "a calculated one, made by putting other elements into a structure from the Materials Project or the Crystallography Open Database and relaxing it with the learned potential PET-OMat"}, "values": {"refractive_index_at_long_wavelengths": 2.63, "electronic_permittivity": 6.92, "refractive_index_at_589_nm": 2.94, "refractive_index_at_589_nm_by_polarisation": {"along a": 3.09, "along b": 2.77, "along c": 2.95}, "birefringence_at_long_wavelengths": 0.188, "birefringence_at_589_nm": 0.318, "abbe_number": null, "onset_of_direct_absorption_at_1_per_μm_eV": 2.59, "onset_above_band_gap_eV": 0.56, "onset_of_direct_absorption_at_10_per_μm_eV": 2.77, "direct_absorption_at_589_nm_per_μm": 0, "efficiency_of_an_ideal_solar_cell_0.5_μm_thick_by_direct_absorption_percent": 7.8}, "ground_state": {"method": "r²SCAN+rVV10", "program": "our DFT code", "energy_above_hull_meV_per_atom": 16, "magnetic_order_without_4f_moments": "none"}, "notes_on_the_results": {"notes": ["Every transition is moved up by 0.43 eV, which makes the least direct gap 2.58 eV, as in HSE06. The band gap in HSE06 is 2.03 eV, and without phonons nothing is absorbed between the two.", "The transition across r²SCAN+rVV10's least direct gap, at the zone-boundary point k = (0, 0.5, 0.5), is weak: its Kane energy 2|p|²/m is 0.92 eV, as a mean over polarisations (0.00 along a, 0.22 along b and 2.5 along c). The first transition at that point whose mean Kane energy is 1 eV or more lies 0.57 eV higher.", "Some polarisation reaches 1 per μm at 2.58 eV, and at 2.82 eV all of them do, a spread of 0.23 eV. By axis, it is first reached at 2.73 eV along a, 2.82 eV along b and 2.58 eV along c.", "Up to 10 eV, the mean ε₂, smoothed by 0.1 eV, has peaks of 7.9 at 4.2 eV, 7.9 at 5.0 eV, 7.3 at 6.2 eV and 6.3 at 8.0 eV.", "The mean index rises by 0.4318 from 656 to 486 nm, for an Abbe number of 4.5, which doesn't count, since the crystal absorbs at or near those wavelengths.", "Sunlight (AM1.5G) offers 14.0 mA/cm² above the band gap of 2.03 eV, of which a film 500 nm thick on a mirror, with no reflection at its front, absorbs 5.0 by direct transitions. With only the radiative loss of a perfect absorber with that gap, a film's efficiency would be 7.8%. With so indirect a gap a real film also absorbs with a phonon's help, as silicon does, and could be far more efficient.", "Spin–orbit coupling, which is left out, narrows the least direct gap by an estimated 0.08 eV, and may move the onsets by as much.", "The remaining notes are on the crystal's structure and ground state.", "The ground state's band edges weren't searched for again with spin–orbit coupling, so its gap with that may be too wide."]}, "run_times": {"this_property": ["Our DFT code, HSE06 single point with band energies (5 atoms, 72 k-points, bands at 6 k-points): 63 s on 16 vCPUs (Intel Xeon).", "Our DFT code, r²SCAN+rVV10 single point with independent-particle optics (5 atoms, 135 k-points, 73 bands, k·p interpolation between the k-points): 35 s on 4 vCPUs (Intel Xeon).", "Our DFT code, r²SCAN+rVV10 single point with independent-particle optics (5 atoms, 135 k-points, 1 k-point for the optics, 21 empty bands): 19 s on 4 vCPUs (Intel Xeon).", "Together these used 20 vCPU-minutes."]}}